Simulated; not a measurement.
{"formula": "Rb4H2IBr", "space_group": "P2/m", "property": "refractive index and optical absorption", "method": {"name": "r²SCAN+rVV10 by independent particles, moved to HSE06's gap, without excitons, local fields, phonons or spin–orbit coupling", "program": "dft", "known_error": "In our tests on 54 crystals with direct gaps over 1.2 eV, it missed the refractive index measured below the gap by 3% on average, while Abbe numbers were about a quarter too high, and absorption near the edge was often only half the measured."}, "notes": ["If p, d or f levels of I form a band edge, spin–orbit coupling mixes them, which can brighten a weak or forbidden transition, though not one that parity forbids, and can shrink the spread between polarisations.", "The onsets rest on HSE06's gap, which is too narrow in such halides, and leave out excitons, which lower a real edge and so take back part of that error. In our tests on five, that gap lay from 1.5 eV under the measured edge of absorption to 0.3 above it.", "Coordinates of k are in the reciprocal axes of the conventional cell.", "The remaining notes are on the crystal's structure and ground state.", "The gap in r²SCAN+rVV10 is typically 20 to 30% too narrow, by our tests."], "values": {"refractive_index_at_long_wavelengths": 1.65, "electronic_permittivity": 2.71, "refractive_index_at_589_nm": 1.68, "refractive_index_at_589_nm_by_polarisation": {"along b": 1.68, "at 3° from a": 1.68, "nearly perpendicular to the ab plane": 1.7}, "birefringence_at_long_wavelengths": 0.016, "birefringence_at_589_nm": 0.017, "abbe_number": 24, "onset_of_direct_absorption_at_1_per_μm_eV": 4.56, "onset_above_band_gap_eV": 0.25, "onset_of_direct_absorption_at_10_per_μm_eV": 4.81, "direct_absorption_at_589_nm_per_μm": 0, "efficiency_of_an_ideal_solar_cell_0.5_μm_thick_by_direct_absorption_percent": 0.0}, "structure": {"cell": {"a": 7.996, "b": 4.617, "c": 8.12, "beta": 109.19}, "sites": [["Rb", "2m", 0.2747, 0, 0.7949], ["Rb", "2n", 0.2473, 0.5, 0.2129], ["H", "1a", 0, 0, 0], ["H", "1e", 0.5, 0.5, 0], ["I", "1f", 0, 0.5, 0.5], ["Br", "1g", 0.5, 0, 0.5]], "relaxed_in": "r²SCAN+rVV10", "starting_structure": "a calculated one from the Alexandria database"}, "ground_state": {"method": "r²SCAN+rVV10", "program": "dft", "energy_above_hull_meV_per_atom": 40, "magnetic_order": "none"}, "notes_on_the_results": {"notes": ["Every transition is moved up by 0.64 eV, which makes the least direct gap 4.39 eV, as in HSE06. The band gap in HSE06 is 4.30 eV, and without phonons nothing is absorbed between the two.", "The transition across r²SCAN+rVV10's least direct gap, at the zone-boundary point k = (0, 0, 0.5), is weak: its Kane energy 2|p|²/m is 0.44 eV, as a mean over polarisations. The first transition at that point whose mean Kane energy is 1 eV or more lies 0.23 eV higher.", "Some polarisation reaches 1 per μm at 4.45 eV, and at 4.60 eV all of them do, a spread of 0.15 eV. The first polarisation lies nearly perpendicular to the ab plane and the last perpendicular to the bc plane, 68° apart.", "Up to 11 eV, the mean ε₂, smoothed by 0.1 eV, has peaks of 2.5 at 5.3 eV, 3.3 at 7.1 eV, 2.8 at 7.9 eV and 2.6 at 10.1 eV."]}, "run_times": {"this_property": ["HSE06 single point with band energies (8 atoms, 16 k-points, bands at 1 k-point): 5 s on 16 vCPUs (AMD EPYC).", "r²SCAN+rVV10 single point with independent-particle optics (8 atoms, 54 k-points, 80 bands, k·p interpolation between the k-points): 25 s on 4 vCPUs (AMD EPYC).", "r²SCAN+rVV10 single point with independent-particle optics (8 atoms, 54 k-points, 1 k-point for the optics, 23 empty bands): 16 s on 4 vCPUs (AMD EPYC).", "Together these used 4.1 vCPU-minutes."]}}